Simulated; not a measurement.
{"formula": "V5Pd", "space_group": "Cmmm", "property": "orbital make-up of the electronic states", "method": {"name": "r²SCAN, with Löwdin's projections of the states", "program": "our DFT code", "known_error": "In our tests on 61 crystals, our DFT code and VASP agreed within 0.05 eV on a centre and 1 point on a share nine times in ten, but another choice of orbitals often changes a share by 10 to 60% of itself, and typically moves a centre by 0.1 eV, or by 0.3 for an early metal's d and 0.7 for a metal's p."}, "notes": ["Our DFT code projects the states on free atoms' orbitals, made orthogonal by Löwdin's method, and our own script averages over energy, so counts and shares are approximate.", "A shell's centre is the mean energy of the middle 80% of its filled states, over all its element's atoms, and its marks are the means around their 10% and 90% points. Its count includes its share of the bonds, so a formally empty shell has one too.", "Energies are from the Fermi level, and states are counted down to −12 eV, or −17 for V 3d. A shell may have gaps between its marks, so its centre is a mean and needn't be a level. Weight in a distant band can pull a mark far out, and the centre too.", "Densities of states are of both spins, and are converged to about 5%, except beside narrow peaks and in dips. Those at the Fermi level are averaged over about 0.1 eV, so beside a steep edge they take in its tail.", "The rest of the states lies in shells that aren't named, such as most elements' outer s, or in no orbital, as between the atoms. Most metals' empty p shells aren't projected on, so their neighbours' counts and shares take in part of that weight."], "caution": "The crystal's structure or ground state is in some doubt; see the notes after the results.", "values": {"filled_shells": {"V 3d": {"electrons_per_atom": 4.0, "centre_eV": -1.59, "lower_mark_eV": -3.6, "upper_mark_eV": -0.4}, "Pd 4d": {"electrons_per_atom": 9.1, "centre_eV": -4.33, "lower_mark_eV": -5.1, "upper_mark_eV": -2.4}}, "states_at_the_fermi_level_per_eV_per_atom": 0.82, "mean_states_per_eV_per_atom_in_ranges_from_the_fermi_level": {"−1.5 to 0 eV": 1.33, "−0.3 to 0 eV": 0.85, "0 to 0.3 eV": 1.03, "0 to 1.5 eV": 1.01}, "shares_at_the_fermi_level_percent": {"V 3d": 83, "Pd 4d": 5, "the rest": 12}, "states_at_the_fermi_level_per_eV_per_atom_of_its_element": {"V 3d": 0.81, "Pd 4d": 0.27}}, "structure": {"cell": {"a": 4.349, "b": 12.336, "c": 3.035}, "sites": [["V", "2a", 0, 0, 0], ["V", "4i", 0, 0.3243, 0], ["V", "4j", 0, 0.166, 0.5], ["Pd", "2c", 0.5, 0, 0.5]], "relaxed_in": "r²SCAN", "starting_structure": "a calculated one from the Open Quantum Materials Database"}, "ground_state": {"method": "r²SCAN", "program": "our DFT code", "energy_above_hull_meV_per_atom": 23, "magnetic_order": "antiferromagnetic"}, "notes_on_the_results": {"notes": ["Within 1.5 eV of the Fermi level the density of states, per eV and atom and averaged over about 0.1 eV, is highest (1.90) at −1.00 eV. It stays above half of that from −2.18 to −0.33 eV. Within 1.5 eV of the Fermi level it is lowest (0.81) at −0.05 eV.", "The remaining notes are on the crystal's structure and ground state.", "The crystal lies 23 meV per atom above another structure of this formula, one built by analogy with a form of V₅Mn, in space group C2/m.", "Only some starts reach its moments, and DFT often gives such a metal moments that the real one lacks, so this one's may not be real."]}, "run_times": {"this_property": ["Our DFT code, r²SCAN single point with density of states (12 atoms, 288 k-points, 1,980-point k-mesh for the density of states, spin-polarised): 60 s on 16 vCPUs (AMD EPYC)."]}}